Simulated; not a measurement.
{"formula": "K2P2S6", "space_group": "Immm", "property": "band gap", "method": {"name": "HSE06, without phonons or spin–orbit coupling, but for the values that name the coupling", "program": "dft", "known_error": "In our tests on 150 semiconductors to which it gave 1 to 4 eV, HSE06 missed the measured gap by 0.3 eV on average, and was up to about 1 eV too narrow in ionic ones."}, "notes": ["HSE06's band edges were sought on its k-mesh, at points where the ground state's bands lie at or near their edges, and where its own levels pointed to a narrower gap. So a place that symmetry doesn't fix is usually taken from those bands, and is only rough.", "Coordinates of k are in the reciprocal axes of the conventional cell."], "structure": {"cell": {"a": 6.828, "b": 8.12, "c": 9.082}, "sites": [["K", "4g", 0, 0.2581, 0], ["P", "4i", 0, 0, 0.3383], ["S", "4h", 0, 0.1926, 0.5], ["S", "8m", 0.2478, 0, 0.2267]], "relaxed_in": "r²SCAN+rVV10", "starting_structure": "a calculated one from the Materials Project"}, "values": {"band_gap_eV": 2.63, "gap_type": "indirect, but nearly direct", "valence_top_at": "near k = (0, 0, 0.33)", "conduction_bottom_at": "zone-boundary point k = (0, 0.5, 0.5)", "least_direct_gap_eV": 2.65, "least_direct_gap_at": "zone-boundary point k = (0, 0.5, 0.5)", "band_gap_with_spin_orbit_eV": 2.63}, "ground_state": {"method": "r²SCAN+rVV10", "program": "dft", "energy_above_hull_meV_per_atom": 0, "band_gap_eV": 1.89, "magnetic_order": "none"}, "notes_on_the_results": {"notes": ["Spin–orbit coupling doesn't change the gap in r²SCAN on this structure, and so is taken not to change HSE06's."]}, "run_times": {"this_property": ["HSE06 single point with band energies (10 atoms, 45 k-points, bands at 6 k-points): 15 s on 16 vCPUs (AMD EPYC).", "r²SCAN single point, 2 runs (10 atoms): 6 s (45 k-points) and 10 s (144 k-points) on 4 vCPUs (AMD EPYC).", "r²SCAN single point with band energies, 2 runs (10 atoms, 45 k-points): 7 s (bands at 16 k-points) and 10 s (bands at 52 k-points) on 4 vCPUs (AMD EPYC).", "r²SCAN+SOC single point with band energies (10 atoms, 45 k-points, with a search for the band edges over many further k-points): 10 s on 16 vCPUs (AMD EPYC).", "Together these used 8.9 vCPU-minutes.", "Of these, the runs added for a study of the band edges with spin–orbit coupling (methods run: r²SCAN, r²SCAN+SOC) used 4.9 vCPU-minutes.", "A calculation may also rest on runs that weren't added for it."]}}